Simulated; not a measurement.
{"material": "amorphous Ba₀.₈La₀.₂O₁.₁ on GaN", "family": "amorphous insulators on GaN and silicon carbide", "design": {"channel": "GaN", "host": "Ba", "guest": "La", "share": 0.2, "nitrogen": 0}, "what": "one periodic stack of amorphous Ba₀.₈La₀.₂O₁.₁ and GaN(0001), with two interfaces", "formula": "Ba32Ga120La8H18N120O53", "method": "Quenched from the melt with the learned potential PET-MAD, and partly relaxed in r²SCAN with the channel's inner planes held. The barriers use this stack's line-up, HSE06 edges for the channel, and dielectric-dependent PBE0 edges for the vibrating glass. The channel is two mirrored halves, whose backs are capped with hydrogen and face each other across a gap.", "check_against_measurements": {"summary": "Barriers for holes were compared with 18 photoemission values from three groups, mostly of simple oxides on GaN. A change of insulator within one group's values was 0.63 eV off, against 1.03 eV for predicting no change, but among the metal oxides alone it was hardly better than predicting no change. Barriers for electrons failed the same check (1.6 eV off, no better than no change), and oxynitrides, the interface's own dipole and the other properties are unchecked.", "properties": {"barrier for holes": {"bar": "missed, with an error in a change of 0.63 eV, where 0.5 was allowed and predicting no change gives 1.03", "least_change_taken_as_resolved": "0.65 eV"}}, "failed": {"barrier for electrons": "an error in a change of 1.63 eV, against a bar of 0.50 and 1.60 for predicting no change"}}, "known_limit": "Against 12 measured cases on GaN and SiC, ten of this method's conduction edges were within about 0.8 eV, as often high as low. MgO's was about 3 eV too low, and that of an oxide of Al and Ti 1.5 eV too high. So a change in the barrier for electrons between insulators was no better than predicting none.", "caveats": ["By our own rule, a cell is partly crystallised if its cations' strongest Bragg peak is over half a perfect crystal's. Glassy ones have 0.15 to 0.4 of it, and some lie between.", "The hybrid's gaps of these glasses can miss those of real films by about 2 eV either way. Silica's is 9.9 eV against a measured 8.9 (Afanas'ev and Stesmans, 2000), and MgO's barriers on GaN are 2.3 eV for holes and 0.1 for electrons, against a measured 1.2 and 2.8 (Supardan and colleagues, 2019)."], "quench_ps": 13.8, "partly_crystallised": false, "strongest_bragg_peak_of_the_cations": 0.418, "barriers_ev": {"electrons": 1.332, "holes": -0.28}, "r2scan_gap_at_one_k_point_ev": 1.483, "largest_force_left_ev_angstrom": 0.332, "structure_from_learned_potential": {"lattice_angstrom": [[9.567, 5.524, 0.0], [-9.567, 5.524, 0.0], [0.0, 0.0, 50.631]], "sites_fractional": [["Ga", 0.0041, 0.5198, 0.5533], ["Ga", 0.152, 0.8163, 0.5531], ["Ga", 0.013, 0.0073, 0.5548], ["Ga", 0.1684, 0.3552, 0.5567], ["Ga", 0.3412, 0.6676, 0.5453], ["Ga", 0.331, 0.1671, 0.5473], ["Ga", 0.502, 0.497, 0.5582], ["Ga", 0.6726, 0.8322, 0.5567], ["Ga", 0.4862, 0.9872, 0.5569], ["Ga", 0.6719, 0.335, 0.5567], ["Ga", 0.8413, 0.6672, 0.5486], ["Ga", 0.8269, 0.1662, 0.557], ["N", 0.1769, 0.6686, 0.5385], ["N", 0.3211, 0.9927, 0.5421], ["N", 0.1701, 0.1827, 0.5421], ["N", 0.3419, 0.501, 0.5407], ["N", 0.5088, 0.8361, 0.5414], ["N", 0.5029, 0.3325, 0.5425], ["N", 0.6687, 0.6631, 0.5427], ["N", 0.8395, 0.0029, 0.5435], ["N", 0.6558, 0.1591, 0.5435], ["N", 0.8309, 0.4972, 0.5397], ["N", 0.0009, 0.8385, 0.5396], ["N", 0.9944, 0.3407, 0.5434], ["Ga", 0.1661, 0.6663, 0.5006], ["Ga", 0.3327, 0.9977, 0.5025], ["Ga", 0.165, 0.1687, 0.5026], ["Ga", 0.3341, 0.4969, 0.5021], ["Ga", 0.504, 0.8366, 0.5022], ["Ga", 0.5033, 0.3359, 0.503], ["Ga", 0.6653, 0.6663, 0.5033], ["Ga", 0.834, 0.0007, 0.5042], ["Ga", 0.6657, 0.166, 0.5043], ["Ga", 0.8325, 0.4981, 0.5016], ["Ga", 0.0006, 0.8352, 0.5015], ["Ga", 0.9985, 0.3335, 0.504], ["N", 0.0, 0.5, 0.4902], ["N", 0.1667, 0.8333, 0.4902], ["N", 0.0, 0.0, 0.4902], ["N", 0.1667, 0.3333, 0.4902], ["N", 0.3333, 0.6667, 0.4902], ["N", 0.3333, 0.1667, 0.4902], ["N", 0.5, 0.5, 0.4902], ["N", 0.6667, 0.8333, 0.4902], ["N", 0.5, 0.0, 0.4902], ["N", 0.6667, 0.3333, 0.4902], ["N", 0.8333, 0.6667, 0.4902], ["N", 0.8333, 0.1667, 0.4902], ["Ga", 0.0, 0.5, 0.4516], ["Ga", 0.1667, 0.8333, 0.4516], ["Ga", 0.0, 0.0, 0.4516], ["Ga", 0.1667, 0.3333, 0.4516], ["Ga", 0.3333, 0.6667, 0.4516], ["Ga", 0.3333, 0.1667, 0.4516], ["Ga", 0.5, 0.5, 0.4516], ["Ga", 0.6667, 0.8333, 0.4516], ["Ga", 0.5, 0.0, 0.4516], ["Ga", 0.6667, 0.3333, 0.4516], ["Ga", 0.8333, 0.6667, 0.4516], ["Ga", 0.8333, 0.1667, 0.4516], ["N", 0.1667, 0.6667, 0.4389], ["N", 0.3333, 1.0, 0.4389], ["N", 0.1667, 0.1667, 0.4389], ["N", 0.3333, 0.5, 0.4389], ["N", 0.5, 0.8333, 0.4389], ["N", 0.5, 0.3333, 0.4389], ["N", 0.6667, 0.6667, 0.4389], ["N", 0.8333, 1.0, 0.4389], ["N", 0.6667, 0.1667, 0.4389], ["N", 0.8333, 0.5, 0.4389], ["N", 0.0, 0.8333, 0.4389], ["N", 1.0, 0.3333, 0.4389], ["Ga", 0.1667, 0.6667, 0.4003], ["Ga", 0.3333, 1.0, 0.4003], ["Ga", 0.1667, 0.1667, 0.4003], ["Ga", 0.3333, 0.5, 0.4003], ["Ga", 0.5, 0.8333, 0.4003], ["Ga", 0.5, 0.3333, 0.4003], ["Ga", 0.6667, 0.6667, 0.4003], ["Ga", 0.8333, 1.0, 0.4003], ["Ga", 0.6667, 0.1667, 0.4003], ["Ga", 0.8333, 0.5, 0.4003], ["Ga", 0.0, 0.8333, 0.4003], ["Ga", 1.0, 0.3333, 0.4003], ["N", 0.0, 0.5, 0.3876], ["N", 0.1667, 0.8333, 0.3876], ["N", 0.0, 0.0, 0.3876], ["N", 0.1667, 0.3333, 0.3876], ["N", 0.3333, 0.6667, 0.3876], ["N", 0.3333, 0.1667, 0.3876], ["N", 0.5, 0.5, 0.3876], ["N", 0.6667, 0.8333, 0.3876], ["N", 0.5, 0.0, 0.3876], ["N", 0.6667, 0.3333, 0.3876], ["N", 0.8333, 0.6667, 0.3876], ["N", 0.8333, 0.1667, 0.3876], ["Ga", 0.0, 0.5, 0.349], ["Ga", 0.1667, 0.8333, 0.349], ["Ga", 0.0, 0.0, 0.349], ["Ga", 0.1667, 0.3333, 0.349], ["Ga", 0.3333, 0.6667, 0.349], ["Ga", 0.3333, 0.1667, 0.349], ["Ga", 0.5, 0.5, 0.349], ["Ga", 0.6667, 0.8333, 0.349], ["Ga", 0.5, 0.0, 0.349], ["Ga", 0.6667, 0.3333, 0.349], ["Ga", 0.8333, 0.6667, 0.349], ["Ga", 0.8333, 0.1667, 0.349], ["N", 0.1667, 0.6667, 0.3363], ["N", 0.3333, 1.0, 0.3363], ["N", 0.1667, 0.1667, 0.3363], ["N", 0.3333, 0.5, 0.3363], ["N", 0.5, 0.8333, 0.3363], ["N", 0.5, 0.3333, 0.3363], ["N", 0.6667, 0.6667, 0.3363], ["N", 0.8333, 1.0, 0.3363], ["N", 0.6667, 0.1667, 0.3363], ["N", 0.8333, 0.5, 0.3363], ["N", 0.0, 0.8333, 0.3363], ["N", 1.0, 0.3333, 0.3363], ["H", 0.3333, 1.0, 0.3162], ["H", 0.1667, 0.1667, 0.3162], ["H", 0.3333, 0.5, 0.3162], ["H", 0.5, 0.8333, 0.3162], ["H", 0.6667, 0.6667, 0.3162], ["H", 0.6667, 0.1667, 0.3162], ["H", 0.8333, 0.5, 0.3162], ["H", 0.0, 0.8333, 0.3162], ["H", 1.0, 0.3333, 0.3162], ["Ga", 0.0014, 0.4915, 0.9966], ["Ga", 0.1551, 0.8212, 0.9982], ["Ga", 0.0012, 0.9961, 0.9975], ["Ga", 0.1805, 0.3324, 0.9977], ["Ga", 0.3415, 0.6717, 0.9972], ["Ga", 0.3462, 0.1641, 0.0027], ["Ga", 0.5189, 0.5099, 0.0015], ["Ga", 0.6688, 0.8428, 0.0082], ["Ga", 0.4983, 0.0187, 0.0018], ["Ga", 0.6517, 0.3191, 0.0043], ["Ga", 0.8098, 0.6483, 0.0009], ["Ga", 0.8317, 0.1661, 0.9986], ["N", 0.1673, 0.66, 0.0109], ["N", 0.3202, 0.9866, 0.014], ["N", 0.1724, 0.1609, 0.0114], ["N", 0.3448, 0.5055, 0.011], ["N", 0.5013, 0.846, 0.0115], ["N", 0.4986, 0.3385, 0.0151], ["N", 0.6669, 0.6775, 0.0164], ["N", 0.8402, 0.0052, 0.0126], ["N", 0.6715, 0.1664, 0.0152], ["N", 0.8284, 0.4897, 0.0112], ["N", 0.9859, 0.82, 0.0108], ["N", 0.0067, 0.3283, 0.0107], ["Ga", 0.1664, 0.6656, 0.05], ["Ga", 0.3306, 0.9973, 0.0521], ["Ga", 0.1669, 0.1662, 0.0506], ["Ga", 0.3341, 0.5006, 0.0504], ["Ga", 0.4972, 0.834, 0.0518], ["Ga", 0.4992, 0.3341, 0.0532], ["Ga", 0.667, 0.6666, 0.0539], ["Ga", 0.8373, 0.0035, 0.0519], ["Ga", 0.6681, 0.1661, 0.0529], ["Ga", 0.8348, 0.4992, 0.051], ["Ga", 0.9987, 0.8323, 0.0503], ["Ga", 0.0014, 0.3333, 0.05], ["N", 0.0, 0.5, 0.0639], ["N", 0.1667, 0.8333, 0.0639], ["N", 0.0, 0.0, 0.0639], ["N", 0.1667, 0.3333, 0.0639], ["N", 0.3333, 0.6667, 0.0639], ["N", 0.3333, 0.1667, 0.0639], ["N", 0.5, 0.5, 0.0639], ["N", 0.6667, 0.8333, 0.0639], ["N", 0.5, 0.0, 0.0639], ["N", 0.6667, 0.3333, 0.0639], ["N", 0.8333, 0.6667, 0.0639], ["N", 0.8333, 0.1667, 0.0639], ["Ga", 0.0, 0.5, 0.1026], ["Ga", 0.1667, 0.8333, 0.1026], ["Ga", 0.0, 0.0, 0.1026], ["Ga", 0.1667, 0.3333, 0.1026], ["Ga", 0.3333, 0.6667, 0.1026], ["Ga", 0.3333, 0.1667, 0.1026], ["Ga", 0.5, 0.5, 0.1026], ["Ga", 0.6667, 0.8333, 0.1026], ["Ga", 0.5, 0.0, 0.1026], ["Ga", 0.6667, 0.3333, 0.1026], ["Ga", 0.8333, 0.6667, 0.1026], ["Ga", 0.8333, 0.1667, 0.1026], ["N", 0.1667, 0.6667, 0.1152], ["N", 0.3333, 1.0, 0.1152], ["N", 0.1667, 0.1667, 0.1152], ["N", 0.3333, 0.5, 0.1152], ["N", 0.5, 0.8333, 0.1152], ["N", 0.5, 0.3333, 0.1152], ["N", 0.6667, 0.6667, 0.1152], ["N", 0.8333, 1.0, 0.1152], ["N", 0.6667, 0.1667, 0.1152], ["N", 0.8333, 0.5, 0.1152], ["N", 0.0, 0.8333, 0.1152], ["N", 1.0, 0.3333, 0.1152], ["Ga", 0.1667, 0.6667, 0.1539], ["Ga", 0.3333, 1.0, 0.1539], ["Ga", 0.1667, 0.1667, 0.1539], ["Ga", 0.3333, 0.5, 0.1539], ["Ga", 0.5, 0.8333, 0.1539], ["Ga", 0.5, 0.3333, 0.1539], ["Ga", 0.6667, 0.6667, 0.1539], ["Ga", 0.8333, 1.0, 0.1539], ["Ga", 0.6667, 0.1667, 0.1539], ["Ga", 0.8333, 0.5, 0.1539], ["Ga", 0.0, 0.8333, 0.1539], ["Ga", 1.0, 0.3333, 0.1539], ["N", 0.0, 0.5, 0.1665], ["N", 0.1667, 0.8333, 0.1665], ["N", 0.0, 0.0, 0.1665], ["N", 0.1667, 0.3333, 0.1665], ["N", 0.3333, 0.6667, 0.1665], ["N", 0.3333, 0.1667, 0.1665], ["N", 0.5, 0.5, 0.1665], ["N", 0.6667, 0.8333, 0.1665], ["N", 0.5, 0.0, 0.1665], ["N", 0.6667, 0.3333, 0.1665], ["N", 0.8333, 0.6667, 0.1665], ["N", 0.8333, 0.1667, 0.1665], ["Ga", 0.0, 0.5, 0.2052], ["Ga", 0.1667, 0.8333, 0.2052], ["Ga", 0.0, 0.0, 0.2052], ["Ga", 0.1667, 0.3333, 0.2052], ["Ga", 0.3333, 0.6667, 0.2052], ["Ga", 0.3333, 0.1667, 0.2052], ["Ga", 0.5, 0.5, 0.2052], ["Ga", 0.6667, 0.8333, 0.2052], ["Ga", 0.5, 0.0, 0.2052], ["Ga", 0.6667, 0.3333, 0.2052], ["Ga", 0.8333, 0.6667, 0.2052], ["Ga", 0.8333, 0.1667, 0.2052], ["N", 0.1667, 0.6667, 0.2178], ["N", 0.3333, 1.0, 0.2178], ["N", 0.1667, 0.1667, 0.2178], ["N", 0.3333, 0.5, 0.2178], ["N", 0.5, 0.8333, 0.2178], ["N", 0.5, 0.3333, 0.2178], ["N", 0.6667, 0.6667, 0.2178], ["N", 0.8333, 1.0, 0.2178], ["N", 0.6667, 0.1667, 0.2178], ["N", 0.8333, 0.5, 0.2178], ["N", 0.0, 0.8333, 0.2178], ["N", 1.0, 0.3333, 0.2178], ["H", 0.3333, 1.0, 0.238], ["H", 0.1667, 0.1667, 0.238], ["H", 0.3333, 0.5, 0.238], ["H", 0.5, 0.8333, 0.238], ["H", 0.6667, 0.6667, 0.238], ["H", 0.6667, 0.1667, 0.238], ["H", 0.8333, 0.5, 0.238], ["H", 0.0, 0.8333, 0.238], ["H", 1.0, 0.3333, 0.238], ["Ba", 0.5844, 0.9498, 0.9323], ["O", 0.714, 0.2086, 0.9035], ["O", 0.9571, 0.8404, 0.8482], ["O", 0.0939, 0.0321, 0.7905], ["Ba", 0.4704, 0.0082, 0.6812], ["O", 0.4996, 0.8045, 0.7003], ["Ba", 0.2897, 0.3436, 0.8741], ["O", 0.5265, 0.4942, 0.733], ["O", 0.7791, 0.1429, 0.9639], ["Ba", 0.3255, 0.0414, 0.8089], ["O", 0.3402, 0.8865, 0.9101], ["La", 0.2652, 0.6176, 0.6844], ["O", 0.0263, 0.1959, 0.6377], ["O", 0.6679, 0.8116, 0.5923], ["O", 0.3808, 0.24, 0.8409], ["O", 0.3114, 0.8678, 0.8464], ["Ba", 0.5854, 0.1532, 0.6189], ["Ba", 0.2703, 0.2719, 0.6203], ["O", 0.0271, 0.6498, 0.7743], ["Ba", 0.0713, 0.8939, 0.6816], ["O", 0.3435, 0.5304, 0.8339], ["O", 0.6605, 0.5533, 0.9727], ["O", 0.0246, 0.2057, 0.8751], ["O", 0.7353, 0.2229, 0.6619], ["Ba", 0.8387, 0.455, 0.8054], ["La", 0.8538, 0.4671, 0.682], ["O", 0.991, 0.6247, 0.9076], ["O", 0.0163, 0.6923, 0.7111], ["Ba", 0.9092, 0.1575, 0.6799], ["Ba", 0.4827, 0.1402, 0.8783], ["Ba", 0.2546, 0.0587, 0.9361], ["O", 0.9661, 0.5952, 0.6441], ["O", 0.0454, 0.9391, 0.9021], ["O", 0.0193, 0.5691, 0.8446], ["O", 0.6726, 0.512, 0.6693], ["O", 0.3165, 0.0192, 0.7189], ["Ba", 0.4389, 0.3721, 0.6866], ["Ba", 0.9744, 0.3891, 0.6182], ["O", 0.8134, 0.1549, 0.5929], ["Ba", 0.6773, 0.0427, 0.7938], ["O", 0.7267, 0.5999, 0.7982], ["Ba", 0.7509, 0.592, 0.6208], ["Ba", 0.6843, 0.7488, 0.6831], ["O", 0.0678, 0.0084, 0.5892], ["O", 0.1466, 0.822, 0.9623], ["La", 0.8755, 0.8352, 0.8059], ["Ba", 0.5026, 0.7218, 0.7464], ["O", 0.9359, 0.2547, 0.7832], ["Ba", 0.9842, 0.0719, 0.7495], ["Ba", 0.4204, 0.6678, 0.6142], ["O", 0.039, 0.4075, 0.6929], ["Ba", 0.5284, 0.2511, 0.745], ["O", 0.8536, 0.8476, 0.6461], ["Ba", 0.8965, 0.7671, 0.9356], ["Ba", 0.9613, 0.4007, 0.881], ["Ba", 0.4266, 0.7355, 0.8719], ["La", 0.8783, 0.9647, 0.874], ["Ba", 0.0624, 0.2132, 0.8187], ["O", 0.5804, 0.236, 0.7923], ["La", 0.0966, 0.7845, 0.8713], ["O", 0.7109, 0.3714, 0.5915], ["O", 0.4946, 0.1638, 0.9773], ["O", 0.9893, 0.4765, 0.9607], ["O", 0.3184, 0.7861, 0.6527], ["O", 0.8188, 0.9919, 0.8295], ["O", 0.3721, 0.5186, 0.6587], ["O", 0.2198, 0.3284, 0.9627], ["Ba", 0.187, 0.8485, 0.6204], ["O", 0.673, 0.8383, 0.9004], ["La", 0.8801, 0.9957, 0.6131], ["O", 0.2512, 0.6329, 0.7328], ["O", 0.9075, 0.9327, 0.7083], ["O", 0.1852, 0.4283, 0.5898], ["La", 0.1856, 0.6652, 0.9347], ["Ba", 0.8049, 0.6379, 0.7428], ["O", 0.7656, 0.3945, 0.7279], ["O", 0.0273, 0.67, 0.578], ["O", 0.7668, 0.8913, 0.7698], ["O", 0.3399, 0.1026, 0.6453], ["O", 0.3845, 0.6965, 0.962], ["O", 0.2652, 0.5455, 0.9048], ["O", 0.4259, 0.2868, 0.9107], ["Ba", 0.0036, 0.4353, 0.7433], ["O", 0.9921, 0.9987, 0.9617], ["Ba", 0.7304, 0.3461, 0.9415], ["Ba", 0.2292, 0.6632, 0.8113], ["Ba", 0.9985, 0.2024, 0.9369], ["O", 0.486, 0.4827, 0.5935], ["La", 0.2125, 0.8102, 0.7444], ["Ba", 0.4297, 0.5026, 0.9369], ["Ba", 0.478, 0.4353, 0.8066], ["O", 0.3928, 0.8677, 0.7769], ["O", 0.4176, 0.926, 0.59]]}, "structure_after_r2scan": {"lattice_angstrom": [[9.567, 5.524, 0.0], [-9.567, 5.524, 0.0], [0.0, 0.0, 50.631]], "sites_fractional": [["Ga", 0.0073, 0.5181, 0.5537], ["Ga", 0.151, 0.8204, 0.5526], ["Ga", 0.011, 0.0074, 0.5547], ["Ga", 0.1714, 0.3628, 0.5544], ["Ga", 0.3251, 0.6529, 0.5519], ["Ga", 0.3312, 0.1683, 0.5478], ["Ga", 0.5025, 0.4968, 0.5574], ["Ga", 0.6702, 0.8273, 0.557], ["Ga", 0.4848, 0.9826, 0.557], ["Ga", 0.6729, 0.335, 0.5564], ["Ga", 0.8518, 0.667, 0.5519], ["Ga", 0.826, 0.1642, 0.5565], ["N", 0.1737, 0.6711, 0.5389], ["N", 0.3225, 0.9946, 0.5422], ["N", 0.1699, 0.1842, 0.5424], ["N", 0.3454, 0.5016, 0.5394], ["N", 0.4987, 0.8236, 0.543], ["N", 0.5036, 0.3319, 0.5422], ["N", 0.6747, 0.6616, 0.5435], ["N", 0.8362, 0.0003, 0.5432], ["N", 0.6544, 0.1566, 0.5434], ["N", 0.8334, 0.4951, 0.5397], ["N", 0.0011, 0.842, 0.5391], ["N", 0.9928, 0.3371, 0.5426], ["Ga", 0.1673, 0.6666, 0.5013], ["Ga", 0.3327, 0.9978, 0.5028], ["Ga", 0.1651, 0.1693, 0.5029], ["Ga", 0.3353, 0.4998, 0.5021], ["Ga", 0.5008, 0.8325, 0.5039], ["Ga", 0.5033, 0.3361, 0.5032], ["Ga", 0.6672, 0.6659, 0.5043], ["Ga", 0.8332, 0.9999, 0.5043], ["Ga", 0.665, 0.1655, 0.5045], ["Ga", 0.8329, 0.4987, 0.5022], ["Ga", 0.9997, 0.8346, 0.5017], ["Ga", 0.9977, 0.3332, 0.5038], ["N", 0.0, 0.5, 0.4902], ["N", 0.1667, 0.8333, 0.4902], ["N", 0.0, 0.0, 0.4902], ["N", 0.1667, 0.3333, 0.4902], ["N", 0.3333, 0.6667, 0.4902], ["N", 0.3333, 0.1667, 0.4902], ["N", 0.5, 0.5, 0.4902], ["N", 0.6667, 0.8333, 0.4902], ["N", 0.5, 0.0, 0.4902], ["N", 0.6667, 0.3333, 0.4902], ["N", 0.8333, 0.6667, 0.4902], ["N", 0.8333, 0.1667, 0.4902], ["Ga", 0.0, 0.5, 0.4516], ["Ga", 0.1667, 0.8333, 0.4516], ["Ga", 0.0, 0.0, 0.4516], ["Ga", 0.1667, 0.3333, 0.4516], ["Ga", 0.3333, 0.6667, 0.4516], ["Ga", 0.3333, 0.1667, 0.4516], ["Ga", 0.5, 0.5, 0.4516], ["Ga", 0.6667, 0.8333, 0.4516], ["Ga", 0.5, 0.0, 0.4516], ["Ga", 0.6667, 0.3333, 0.4516], ["Ga", 0.8333, 0.6667, 0.4516], ["Ga", 0.8333, 0.1667, 0.4516], ["N", 0.1667, 0.6667, 0.4389], ["N", 0.3333, 1.0, 0.4389], ["N", 0.1667, 0.1667, 0.4389], ["N", 0.3333, 0.5, 0.4389], ["N", 0.5, 0.8333, 0.4389], ["N", 0.5, 0.3333, 0.4389], ["N", 0.6667, 0.6667, 0.4389], ["N", 0.8333, 1.0, 0.4389], ["N", 0.6667, 0.1667, 0.4389], ["N", 0.8333, 0.5, 0.4389], ["N", 0.0, 0.8333, 0.4389], ["N", 1.0, 0.3333, 0.4389], ["Ga", 0.1667, 0.6667, 0.4003], ["Ga", 0.3333, 1.0, 0.4003], ["Ga", 0.1667, 0.1667, 0.4003], ["Ga", 0.3333, 0.5, 0.4003], ["Ga", 0.5, 0.8333, 0.4003], ["Ga", 0.5, 0.3333, 0.4003], ["Ga", 0.6667, 0.6667, 0.4003], ["Ga", 0.8333, 1.0, 0.4003], ["Ga", 0.6667, 0.1667, 0.4003], ["Ga", 0.8333, 0.5, 0.4003], ["Ga", 0.0, 0.8333, 0.4003], ["Ga", 1.0, 0.3333, 0.4003], ["N", 0.0, 0.5, 0.3876], ["N", 0.1667, 0.8333, 0.3876], ["N", 0.0, 0.0, 0.3876], ["N", 0.1667, 0.3333, 0.3876], ["N", 0.3333, 0.6667, 0.3876], ["N", 0.3333, 0.1667, 0.3876], ["N", 0.5, 0.5, 0.3876], ["N", 0.6667, 0.8333, 0.3876], ["N", 0.5, 0.0, 0.3876], ["N", 0.6667, 0.3333, 0.3876], ["N", 0.8333, 0.6667, 0.3876], ["N", 0.8333, 0.1667, 0.3876], ["Ga", 0.0, 0.5, 0.349], ["Ga", 0.1667, 0.8333, 0.349], ["Ga", 0.0, 0.0, 0.349], ["Ga", 0.1667, 0.3333, 0.349], ["Ga", 0.3333, 0.6667, 0.349], ["Ga", 0.3333, 0.1667, 0.349], ["Ga", 0.5, 0.5, 0.349], ["Ga", 0.6667, 0.8333, 0.349], ["Ga", 0.5, 0.0, 0.349], ["Ga", 0.6667, 0.3333, 0.349], ["Ga", 0.8333, 0.6667, 0.349], ["Ga", 0.8333, 0.1667, 0.349], ["N", 0.1667, 0.6667, 0.3363], ["N", 0.3333, 1.0, 0.3363], ["N", 0.1667, 0.1667, 0.3363], ["N", 0.3333, 0.5, 0.3363], ["N", 0.5, 0.8333, 0.3363], ["N", 0.5, 0.3333, 0.3363], ["N", 0.6667, 0.6667, 0.3363], ["N", 0.8333, 1.0, 0.3363], ["N", 0.6667, 0.1667, 0.3363], ["N", 0.8333, 0.5, 0.3363], ["N", 0.0, 0.8333, 0.3363], ["N", 1.0, 0.3333, 0.3363], ["H", 0.3333, 1.0, 0.3162], ["H", 0.1667, 0.1667, 0.3162], ["H", 0.3333, 0.5, 0.3162], ["H", 0.5, 0.8333, 0.3162], ["H", 0.6667, 0.6667, 0.3162], ["H", 0.6667, 0.1667, 0.3162], ["H", 0.8333, 0.5, 0.3162], ["H", 0.0, 0.8333, 0.3162], ["H", 1.0, 0.3333, 0.3162], ["Ga", 0.9995, 0.4917, 0.9962], ["Ga", 0.1557, 0.8237, 0.9982], ["Ga", 0.9994, 0.997, 0.9971], ["Ga", 0.1796, 0.3328, 0.9972], ["Ga", 0.3379, 0.6718, 0.9968], ["Ga", 0.3462, 0.1658, 0.0022], ["Ga", 0.5176, 0.5098, 0.0009], ["Ga", 0.6677, 0.843, 0.0075], ["Ga", 0.4989, 0.0196, 0.0015], ["Ga", 0.6499, 0.3187, 0.0032], ["Ga", 0.8099, 0.6491, 0.0005], ["Ga", 0.829, 0.1664, 0.9985], ["N", 0.1651, 0.6605, 0.011], ["N", 0.3218, 0.9892, 0.0139], ["N", 0.1719, 0.1614, 0.0114], ["N", 0.3439, 0.5064, 0.0108], ["N", 0.5, 0.8454, 0.0115], ["N", 0.4981, 0.3394, 0.0151], ["N", 0.6662, 0.6777, 0.016], ["N", 0.8385, 0.0056, 0.0128], ["N", 0.6701, 0.1674, 0.0154], ["N", 0.8271, 0.49, 0.0111], ["N", 0.9856, 0.8215, 0.0109], ["N", 0.0057, 0.3288, 0.0107], ["Ga", 0.166, 0.6655, 0.0497], ["Ga", 0.3308, 0.9977, 0.0518], ["Ga", 0.167, 0.1663, 0.0502], ["Ga", 0.3342, 0.5007, 0.0499], ["Ga", 0.4971, 0.8342, 0.0514], ["Ga", 0.4993, 0.3341, 0.0528], ["Ga", 0.6669, 0.6668, 0.0535], ["Ga", 0.8369, 0.0034, 0.0515], ["Ga", 0.6679, 0.1665, 0.0527], ["Ga", 0.8342, 0.4988, 0.0506], ["Ga", 0.9983, 0.8322, 0.05], ["Ga", 0.0014, 0.3332, 0.0496], ["N", 0.0, 0.5, 0.0639], ["N", 0.1667, 0.8333, 0.0639], ["N", 0.0, 0.0, 0.0639], ["N", 0.1667, 0.3333, 0.0639], ["N", 0.3333, 0.6667, 0.0639], ["N", 0.3333, 0.1667, 0.0639], ["N", 0.5, 0.5, 0.0639], ["N", 0.6667, 0.8333, 0.0639], ["N", 0.5, 0.0, 0.0639], ["N", 0.6667, 0.3333, 0.0639], ["N", 0.8333, 0.6667, 0.0639], ["N", 0.8333, 0.1667, 0.0639], ["Ga", 0.0, 0.5, 0.1026], ["Ga", 0.1667, 0.8333, 0.1026], ["Ga", 0.0, 0.0, 0.1026], ["Ga", 0.1667, 0.3333, 0.1026], ["Ga", 0.3333, 0.6667, 0.1026], ["Ga", 0.3333, 0.1667, 0.1026], ["Ga", 0.5, 0.5, 0.1026], ["Ga", 0.6667, 0.8333, 0.1026], ["Ga", 0.5, 0.0, 0.1026], ["Ga", 0.6667, 0.3333, 0.1026], ["Ga", 0.8333, 0.6667, 0.1026], ["Ga", 0.8333, 0.1667, 0.1026], ["N", 0.1667, 0.6667, 0.1152], ["N", 0.3333, 1.0, 0.1152], ["N", 0.1667, 0.1667, 0.1152], ["N", 0.3333, 0.5, 0.1152], ["N", 0.5, 0.8333, 0.1152], ["N", 0.5, 0.3333, 0.1152], ["N", 0.6667, 0.6667, 0.1152], ["N", 0.8333, 1.0, 0.1152], ["N", 0.6667, 0.1667, 0.1152], ["N", 0.8333, 0.5, 0.1152], ["N", 0.0, 0.8333, 0.1152], ["N", 1.0, 0.3333, 0.1152], ["Ga", 0.1667, 0.6667, 0.1539], ["Ga", 0.3333, 1.0, 0.1539], ["Ga", 0.1667, 0.1667, 0.1539], ["Ga", 0.3333, 0.5, 0.1539], ["Ga", 0.5, 0.8333, 0.1539], ["Ga", 0.5, 0.3333, 0.1539], ["Ga", 0.6667, 0.6667, 0.1539], ["Ga", 0.8333, 1.0, 0.1539], ["Ga", 0.6667, 0.1667, 0.1539], ["Ga", 0.8333, 0.5, 0.1539], ["Ga", 0.0, 0.8333, 0.1539], ["Ga", 1.0, 0.3333, 0.1539], ["N", 0.0, 0.5, 0.1665], ["N", 0.1667, 0.8333, 0.1665], ["N", 0.0, 0.0, 0.1665], ["N", 0.1667, 0.3333, 0.1665], ["N", 0.3333, 0.6667, 0.1665], ["N", 0.3333, 0.1667, 0.1665], ["N", 0.5, 0.5, 0.1665], ["N", 0.6667, 0.8333, 0.1665], ["N", 0.5, 0.0, 0.1665], ["N", 0.6667, 0.3333, 0.1665], ["N", 0.8333, 0.6667, 0.1665], ["N", 0.8333, 0.1667, 0.1665], ["Ga", 0.0, 0.5, 0.2052], ["Ga", 0.1667, 0.8333, 0.2052], ["Ga", 0.0, 0.0, 0.2052], ["Ga", 0.1667, 0.3333, 0.2052], ["Ga", 0.3333, 0.6667, 0.2052], ["Ga", 0.3333, 0.1667, 0.2052], ["Ga", 0.5, 0.5, 0.2052], ["Ga", 0.6667, 0.8333, 0.2052], ["Ga", 0.5, 0.0, 0.2052], ["Ga", 0.6667, 0.3333, 0.2052], ["Ga", 0.8333, 0.6667, 0.2052], ["Ga", 0.8333, 0.1667, 0.2052], ["N", 0.1667, 0.6667, 0.2178], ["N", 0.3333, 1.0, 0.2178], ["N", 0.1667, 0.1667, 0.2178], ["N", 0.3333, 0.5, 0.2178], ["N", 0.5, 0.8333, 0.2178], ["N", 0.5, 0.3333, 0.2178], ["N", 0.6667, 0.6667, 0.2178], ["N", 0.8333, 1.0, 0.2178], ["N", 0.6667, 0.1667, 0.2178], ["N", 0.8333, 0.5, 0.2178], ["N", 0.0, 0.8333, 0.2178], ["N", 1.0, 0.3333, 0.2178], ["H", 0.3333, 1.0, 0.238], ["H", 0.1667, 0.1667, 0.238], ["H", 0.3333, 0.5, 0.238], ["H", 0.5, 0.8333, 0.238], ["H", 0.6667, 0.6667, 0.238], ["H", 0.6667, 0.1667, 0.238], ["H", 0.8333, 0.5, 0.238], ["H", 0.0, 0.8333, 0.238], ["H", 1.0, 0.3333, 0.238], ["Ba", 0.5756, 0.9539, 0.9321], ["O", 0.6891, 0.2, 0.9037], ["O", 0.9353, 0.8439, 0.8478], ["O", 0.0338, 0.0261, 0.791], ["Ba", 0.4641, 0.0002, 0.6813], ["O", 0.4861, 0.7975, 0.7013], ["Ba", 0.2667, 0.3406, 0.8743], ["O", 0.5151, 0.487, 0.73], ["O", 0.7716, 0.1426, 0.9643], ["Ba", 0.2706, 0.0267, 0.8088], ["O", 0.3286, 0.8836, 0.9088], ["La", 0.2587, 0.6096, 0.6849], ["O", 0.0353, 0.21, 0.6353], ["O", 0.6757, 0.8117, 0.5927], ["O", 0.3432, 0.2223, 0.8417], ["O", 0.2847, 0.8619, 0.8458], ["Ba", 0.5846, 0.1546, 0.6188], ["Ba", 0.2769, 0.2668, 0.6216], ["O", 0.0097, 0.6319, 0.7727], ["Ba", 0.0566, 0.885, 0.685], ["O", 0.3257, 0.5309, 0.8356], ["O", 0.6585, 0.552, 0.9725], ["O", 0.0006, 0.2042, 0.879], ["O", 0.7424, 0.2181, 0.6593], ["Ba", 0.8161, 0.4514, 0.8044], ["La", 0.8502, 0.4636, 0.6814], ["O", 0.9686, 0.6174, 0.9078], ["O", 0.0083, 0.6718, 0.7095], ["Ba", 0.9101, 0.1534, 0.6778], ["Ba", 0.4546, 0.1299, 0.8777], ["Ba", 0.2369, 0.0611, 0.9358], ["O", 0.9622, 0.597, 0.643], ["O", 0.0356, 0.9371, 0.9016], ["O", 0.9923, 0.5627, 0.8443], ["O", 0.6686, 0.5074, 0.6667], ["O", 0.3006, 0.0052, 0.7169], ["Ba", 0.438, 0.3644, 0.6855], ["Ba", 0.9753, 0.3969, 0.6184], ["O", 0.8193, 0.162, 0.5922], ["Ba", 0.6212, 0.0356, 0.7974], ["O", 0.7008, 0.5976, 0.7956], ["Ba", 0.7506, 0.596, 0.6203], ["Ba", 0.6651, 0.7364, 0.6833], ["O", 0.0659, 0.0116, 0.5892], ["O", 0.1491, 0.8296, 0.9627], ["La", 0.8216, 0.831, 0.8077], ["Ba", 0.4893, 0.702, 0.7471], ["O", 0.8925, 0.2575, 0.7866], ["Ba", 0.9231, 0.0581, 0.7505], ["Ba", 0.428, 0.6767, 0.6162], ["O", 0.0317, 0.3994, 0.6913], ["Ba", 0.507, 0.2424, 0.7443], ["O", 0.851, 0.8722, 0.6494], ["Ba", 0.8699, 0.7691, 0.9342], ["Ba", 0.9342, 0.3962, 0.881], ["Ba", 0.4063, 0.7365, 0.8706], ["La", 0.8618, 0.9638, 0.876], ["Ba", 0.0159, 0.2067, 0.8204], ["O", 0.5349, 0.2342, 0.7927], ["La", 0.0707, 0.7783, 0.8704], ["O", 0.7075, 0.3747, 0.5912], ["O", 0.4975, 0.1682, 0.9771], ["O", 0.9855, 0.4738, 0.9606], ["O", 0.3177, 0.7792, 0.6518], ["O", 0.7689, 0.9811, 0.8339], ["O", 0.3713, 0.5173, 0.6593], ["O", 0.2195, 0.328, 0.9626], ["Ba", 0.184, 0.8458, 0.6214], ["O", 0.6841, 0.8308, 0.908], ["La", 0.8805, 0.0024, 0.6133], ["O", 0.2384, 0.6155, 0.7345], ["O", 0.8753, 0.8839, 0.7147], ["O", 0.1955, 0.5052, 0.5806], ["La", 0.1747, 0.6703, 0.9336], ["Ba", 0.7949, 0.6292, 0.7423], ["O", 0.7457, 0.378, 0.7256], ["O", 0.0074, 0.6749, 0.5772], ["O", 0.7132, 0.8932, 0.7732], ["O", 0.3427, 0.1028, 0.6441], ["O", 0.3755, 0.6985, 0.9617], ["O", 0.254, 0.5484, 0.9048], ["O", 0.4126, 0.2902, 0.9105], ["Ba", 0.9856, 0.4236, 0.7429], ["O", 0.9851, 0.0015, 0.9617], ["Ba", 0.7185, 0.3517, 0.94], ["Ba", 0.2028, 0.653, 0.8106], ["Ba", 0.9924, 0.2138, 0.937], ["O", 0.4655, 0.4746, 0.5923], ["La", 0.2012, 0.7962, 0.744], ["Ba", 0.4252, 0.5114, 0.9353], ["Ba", 0.455, 0.4207, 0.8076], ["O", 0.3598, 0.8678, 0.7793], ["O", 0.416, 0.925, 0.5903]]}, "definitions": "The barrier for holes is the channel's valence edge less the insulator's, and that for electrons is the insulator's conduction edge less the channel's. By our own rule, the glass's valence edge passes over one filled level for every 20 anions, which in oxides usually puts it 0.2 to 0.7 eV under the highest, and with nitrogen can put it further. Its conduction edge passes over up to as many empty levels that are spread over fewer than ten atoms.", "run_times": ["r²SCAN and HSE06 on the channel's crystal (4 atoms): 11 s on 16 vCPUs (Intel Xeon).", "melt, quench and vibrations of the glass with PET-MAD, 6 runs (84 atoms): 1,101 to 1,841 s each on 4 vCPUs (AMD EPYC).", "r²SCAN relaxation of the glass in the DFT code, 6 runs (84 atoms): 346 to 811 s each on 16 vCPUs (AMD EPYC, Intel Xeon).", "levels of the glass in the DFT code, once with HSE06 and twice with dielectric-dependent PBE0, 6 runs (84 atoms): 245 to 793 s each on 16 vCPUs (AMD EPYC, Intel Xeon).", "melt and quench of the insulator on the channel with PET-MAD, 10 runs (261 atoms): 665 to 2,372 s each on 16 vCPUs (AMD EPYC, Intel Xeon).", "r²SCAN relaxation of the stack in the DFT code, 10 runs (351 atoms): 612 to 1,919 s each on 16 vCPUs (Intel Xeon)."]}